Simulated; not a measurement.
{"formula": "Rb2PmSmTe4", "space_group": "P2/m", "property": "refractive index and optical absorption", "method": {"name": "r²SCAN+rVV10 by independent particles, moved to HSE06's gap, without excitons, local fields, phonons or spin–orbit coupling", "program": "our DFT code", "known_error": "We have no test with 4f electrons held in the core, and in our tests on 54 other crystals with direct gaps over 1.2 eV, it missed the refractive index measured below the gap by 3% on average."}, "notes": ["If p, d or f levels of Te form a band edge, spin–orbit coupling mixes them, which can brighten a weak or forbidden transition, though not one that parity forbids, and can shrink the spread between polarisations. The 4f electrons of Pm and Sm are held in the core, so every transition from or to them is missing, and the real crystal can absorb light below these onsets.", "The onsets share the error of HSE06's gap. In our tests on six semiconductors with 4f electrons in the core, HSE06's gap was narrower than the measured one, mostly an edge of absorption, by 0.35 eV on average and by up to 0.6.", "The remaining notes are on the crystal's structure and ground state.", "Pm and Sm are calculated as trivalent, with their 4f electrons held in the core, so those moments and levels are left out. Their PAW files are pslibrary's, regenerated with an added f projector that was set by agreement with VASP.", "Sm's empty 4f level may really lie below the conduction band, and narrow the gap.", "The gap in r²SCAN+rVV10 is typically 20 to 30% too narrow, by our tests.", "With spin–orbit coupling a gap in r²SCAN+rVV10 is usually too narrow, so it needn't be nearer the real one than the gap without.", "The ground state's values with spin–orbit coupling are our DFT code's without it, plus the changes that VASP finds in r²SCAN, since our DFT code can't add it with our PAW files that hold 4f electrons in the core."], "caution": "Some of these results are doubtful; see the notes after them.", "values": {"refractive_index_at_long_wavelengths": 2.49, "electronic_permittivity": 6.21, "refractive_index_at_589_nm": 2.83, "refractive_index_at_589_nm_by_polarisation": {"perpendicular to the ab plane": 2.61, "along b": 2.94, "along a": 2.94}, "birefringence_at_long_wavelengths": 0.169, "birefringence_at_589_nm": 0.325, "abbe_number": null, "onset_of_direct_absorption_at_1_per_μm_eV": 2.66, "onset_above_band_gap_eV": 0.76, "onset_of_direct_absorption_at_10_per_μm_eV": 2.77, "direct_absorption_at_589_nm_per_μm": 0, "efficiency_of_an_ideal_solar_cell_0.5_μm_thick_by_direct_absorption_percent": 6.5}, "structure": {"cell": {"a": 7.911, "b": 4.567, "c": 8.849, "beta": 107.34}, "sites": [["Rb", "1a", 0, 0, 0], ["Rb", "1e", 0.5, 0.5, 0], ["Pm", "1f", 0, 0.5, 0.5], ["Sm", "1g", 0.5, 0, 0.5], ["Te", "2m", 0.2368, 0, 0.7066], ["Te", "2n", 0.266, 0.5, 0.2941]], "relaxed_in": "r²SCAN+rVV10", "starting_structure": "a calculated one from the Alexandria database"}, "ground_state": {"method": "r²SCAN+rVV10", "program": "our DFT code", "energy_above_hull_meV_per_atom": 0, "magnetic_order_without_4f_moments": "none"}, "notes_on_the_results": {"notes": ["Every transition is moved up by 0.37 eV, which makes the least direct gap 1.90 eV, as in HSE06. That is also its band gap.", "The transition across r²SCAN+rVV10's least direct gap, at Γ, is forbidden or nearly so: its Kane energy 2|p|²/m is under 0.01 eV. The first transition at that point whose mean Kane energy is 1 eV or more lies 0.77 eV higher.", "Direct absorption that is under 1 per μm, but can still matter in a thick piece, begins at the least direct gap of 1.90 eV.", "Some polarisation reaches 1 per μm at 2.65 eV, and at 2.75 eV all of them do, a spread of 0.10 eV. The first polarisation lies along b and the last perpendicular to the ab plane, 90° apart.", "Up to 9 eV, the mean ε₂, smoothed by 0.1 eV, has peaks of 11 at 3.1 eV and 8.7 at 5.2 eV.", "The mean index rises by 0.5043 from 656 to 486 nm, for an Abbe number of 3.6, which doesn't count, since the crystal absorbs at or near those wavelengths.", "Sunlight (AM1.5G) offers 17.1 mA/cm² above the band gap of 1.90 eV, of which a film 500 nm thick on a mirror, with no reflection at its front, absorbs 4.5. With only the radiative loss of a perfect absorber with that gap, a film's efficiency would be 6.5%.", "Spin–orbit coupling, which is left out, narrows the least direct gap by an estimated 0.29 eV, and may move the onsets by as much.", "The remaining notes are on the crystal's structure and ground state.", "The ground state's band edges weren't searched for again with spin–orbit coupling, so its gap with that may be too wide."]}, "run_times": {"this_property": ["Our DFT code, HSE06 single point with band energies (8 atoms, 45 k-points, bands at 5 k-points): 3.6 min on 16 vCPUs (Intel Xeon).", "Our DFT code, r²SCAN+rVV10 single point with independent-particle optics (8 atoms, 54 k-points, 114 bands, k·p interpolation between the k-points): 1.8 min on 4 vCPUs (Intel Xeon).", "Our DFT code, r²SCAN+rVV10 single point with independent-particle optics (8 atoms, 54 k-points, 1 k-point for the optics, 28 empty bands): 42 s on 4 vCPUs (Intel Xeon).", "Together these used 68 vCPU-minutes."]}}